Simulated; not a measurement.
{"formula": "Rb2NpPuBr8", "space_group": "P-1", "property": "refractive index and optical absorption", "method": {"name": "r²SCAN+rVV10 by independent particles, moved to HSE06's gap, without excitons, local fields, phonons or spin–orbit coupling", "program": "dft", "known_error": "We have no test on magnets, and in our tests on 54 other crystals with direct gaps over 1.2 eV, it missed the refractive index measured below the gap by 3% on average."}, "notes": ["Spin–orbit coupling, which is left out, splits a partly filled f shell, and may change the gap and this spectrum markedly.", "The onsets share the error of HSE06's gap. We have no test on such magnets, and in our tests on four magnetic dioxides of actinides HSE06 missed the measured gap by 0.3 eV on average.", "The remaining notes are on the crystal's structure and ground state.", "A partly filled 5f shell has several states in r²SCAN, and a calculation can end in one that is up to 0.1 eV per atom above the lowest, with another gap and another ranking of the magnetic orders.", "The ground state's moments on neptunium and plutonium are the spins alone, without the orbital moments that spin–orbit coupling brings. The real moments on neptunium and plutonium, and their order, may be quite different, or they may vanish.", "r²SCAN puts the filled 5f levels of neptunium and plutonium too high and the empty ones too low, so the real gap may be much wider than r²SCAN's, as it was by 1.5 to 2 eV in our tests of three dioxides.", "r²SCAN+rVV10 can choose the wrong magnetic order, or give one to a crystal that really has none."], "caution": "Some of these results are doubtful; see the notes after them.", "values": {"refractive_index_at_long_wavelengths": 1.74, "electronic_permittivity": 3.04, "refractive_index_at_589_nm": 1.78, "refractive_index_at_589_nm_by_polarisation": {"at 21° from a": 1.72, "at 36° from b": 1.79, "at 11° from c": 1.83}, "birefringence_at_long_wavelengths": 0.081, "birefringence_at_589_nm": 0.106, "abbe_number": null, "onset_of_direct_absorption_at_1_per_μm_eV": 2.81, "onset_above_band_gap_eV": 0.16, "onset_of_direct_absorption_at_10_per_μm_eV": 4.13, "direct_absorption_at_589_nm_per_μm": 0, "efficiency_of_an_ideal_solar_cell_0.5_μm_thick_by_direct_absorption_percent": 2.9}, "structure": {"cell": {"a": 6.947, "b": 8.184, "c": 8.84, "alpha": 74.59, "beta": 107.72, "gamma": 104.09}, "sites": [["Rb", "2i", 0.5909, 0.383, 0.303], ["Np", "1a", 0, 0, 0], ["Pu", "1b", 0, 0, 0.5], ["Br", "2i", 0.1879, 0.3488, 0.9766], ["Br", "2i", 0.1601, 0.3542, 0.4356], ["Br", "2i", 0.266, 0.9303, 0.3347], ["Br", "2i", 0.2679, 0.9371, 0.8283]], "relaxed_in": "r²SCAN+rVV10", "starting_structure": "a calculated one from the Alexandria database"}, "ground_state": {"method": "r²SCAN+rVV10", "program": "dft", "energy_above_hull_meV_per_atom": 80, "magnetic_order": "antiferromagnetic"}, "notes_on_the_results": {"notes": ["Every transition is moved up by 1.91 eV, which makes the least direct gap 2.68 eV, as in HSE06. The band gap in HSE06 is 2.65 eV, and without phonons nothing is absorbed between the two.", "The transition across r²SCAN+rVV10's least direct gap is forbidden or nearly so: its Kane energy 2|p|²/m is under 0.01 eV. No transition at that point up to 3.0 eV higher has a mean Kane energy of 1 eV.", "Some polarisation reaches 1 per μm at 2.68 eV, but from 3.01 to 3.88 eV none does, and only at 4.24 eV do they all. The first polarisation lies nearly perpendicular to the ab plane and the last at 38° from b, 82° apart. In between, the strongest absorption falls back to 0.00 per μm, at 3.22 eV.", "Up to 10 eV, the mean ε₂, smoothed by 0.1 eV, has peaks of 0.22 at 2.9 eV, 0.51 at 4.2 eV, 1.1 at 5.9 eV and 3.1 at 7.8 eV.", "The mean index rises by 0.0378 from 656 to 486 nm, for an Abbe number of 20.7, which doesn't count, since the crystal absorbs at or near those wavelengths.", "Sunlight (AM1.5G) offers 4.5 mA/cm² above the band gap of 2.65 eV, of which a film 500 nm thick on a mirror, with no reflection at its front, absorbs 1.4. With only the radiative loss of a perfect absorber with that gap, a film's efficiency would be 2.9%. That is as uncertain as the absorption near the edge.", "The shift exceeds the gap that it corrects, so the strength of the absorption near the edge is uncertain. Where that absorption is strong, the index is uncertain too, even at long wavelengths. In a magnet one shift for all transitions is crude, and those within an ion's own shell, which colour many such crystals, are missing. With Np and Pu, spin–orbit coupling could lower the edge by anything from almost nothing to about 1.2 eV, and no value from this spectrum is corrected for that. If p, d or f levels of Np and Pu form a band edge, spin–orbit coupling mixes them, which can brighten a weak or forbidden transition, though not one that parity forbids, and can shrink the spread between polarisations. r²SCAN+rVV10 misplaces the f levels of Np and Pu, so the transitions from or to them are unreliable.", "A weaker band lies below the main absorption, and the onset at 1 per μm may be either's.", "The remaining notes are on the crystal's structure and ground state.", "The crystal's relaxation moved far from the starting structure."]}, "run_times": {"this_property": ["HSE06 single point with band energies, 2 runs (24 atoms, 8 k-points, bands at 4 k-points, spin-polarised): 16 to 17 min each on 32 vCPUs (AMD EPYC).", "PBEsol+U single point, 2 runs (24 atoms, 4 k-points, spin-polarised): 13 s to 2.9 min each on 4 vCPUs (AMD EPYC).", "PBEsol+U search for the lowest filling of the orbitals (24 atoms, 4 k-points, spin-polarised, light settings): 3.4 min on 4 vCPUs (AMD EPYC).", "r²SCAN+rVV10 single point with independent-particle optics, with its SCF unconverged, 2 runs (24 atoms, 48 k-points, 200 empty bands, spin-polarised): 7.1 to 14 min each on 16 vCPUs (Intel Xeon).", "r²SCAN+rVV10 single point with independent-particle optics (24 atoms, 48 k-points, 200 empty bands, k·p interpolation between the k-points, spin-polarised): 38 min on 32 vCPUs (AMD EPYC).", "r²SCAN+rVV10 single point with independent-particle optics (24 atoms, 48 k-points, 1 k-point for the optics, 89 empty bands, spin-polarised): 23 min on 16 vCPUs (Intel Xeon).", "Together these used 50 vCPU-hours."]}}